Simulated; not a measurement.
{"formula": "K2Mg(CO3)2", "space_group": "R-3m", "property": "the elastic constants, and the bulk, shear and Young's moduli", "method": {"name": "small strains, starting from the crystal as relaxed in rev-vdW-DF2", "program": "VASP 6.6.1", "run_in": "rev-vdW-DF2", "as_run": ["VASP strained the relaxed crystal, in rev-vdW-DF2."], "by_quantity": ["bulk modulus: rev-vdW-DF2, Hill's mean"], "in_general": "The cell is strained slightly along each independent direction, its atoms are relaxed, and the elastic constants are read from the stresses, in the ground state's own method and magnetic order. The moduli are Hill's means for a dense polycrystal at 0 K. They say how a perfect crystal gives at first, and nothing of when it yields or breaks. Our DFT code, VASP or ABINIT gives the forces and stresses, and our own scripts fit the constants to them. Outside our DFT code they also relax the atoms, and they correct VASP's stress for its cutoff."}, "notes": ["VASP strained the relaxed crystal, in rev-vdW-DF2."], "caution": "Some of these results are doubtful; see the notes after them.", "values": {"bulk_modulus_in_GPa": 62, "shear_modulus_in_GPa": 27, "Young's_modulus_in_GPa": 70}, "structure": {"cell": {"a": 5.177, "c": 17.125}, "sites": [["K", "6c", 0, 0, 0.2106], ["Mg", "3a", 0, 0, 0], ["C", "6c", 0, 0, 0.4046], ["O", "18h", 0.1447, 0.8553, 0.5941]], "relaxed_in": "rev-vdW-DF2", "starting_structure": "a calculated one from the Materials Project"}, "notes_on_the_results": {"notes": ["Elastic constants in GPa (atoms relaxed under strains of about 1%, x along a and y in the plane of a and b): C₁₁ = 172, C₁₂ = 53.9, C₁₃ = 29.8, C₃₃ = 62.7, C₄₄ = 9.5, C₁₄ = 0.1.", "A polycrystal, by Hill's mean: bulk modulus 61.9 GPa, shear modulus 26.5 GPa, Young's modulus 69.6 GPa, Poisson's ratio 0.31. The crystal is so anisotropic that the mean is only a rough guide, since Reuss's and Voigt's bounds put the shear modulus between 17.9 and 35.1 GPa."]}, "run_times": {"this_calculation": ["The learned potential PET-OMat, finite-difference Hessian to precondition DFT's relaxation, 5 runs (11 atoms): 13 to 20 s each on 4 vCPUs (AMD EPYC), summing to 75 s.", "VASP, rev-vdW-DF2 relaxation in a fixed cell for the elastic constants, 5 runs (11 atoms, 196 k-points): from 2.3 min (2 steps) to 5.0 min (3 steps) on 16 vCPUs (AMD EPYC), summing to 19 min.", "Together these used 5.0 vCPU-hours."]}}